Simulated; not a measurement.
{"material": "Si₀.₆₅₆₂₅Ge₀.₃₄₃₇₅/Si on Si(110)", "family": "junctions of silicon, germanium and tin", "design": {"substrate": "Si", "face": "110", "first": "Si0.65625Ge0.34375", "second": "Si"}, "junction": "Si₀.₆₅₆₂₅Ge₀.₃₄₃₇₅/Si on Si(110)", "substrate": "Si", "face": "110", "method": "VASP. Each layer is strained to the substrate's lattice and relaxed in r²SCAN+rVV10. Its band edges are HSE06's, plus the shift that spin–orbit coupling gives the valence edge in r²SCAN. A superlattice of the two, relaxed in r²SCAN, lines them up. An alloy's conduction edge is the centre of its lowest unfolded valley. Its valence edge comes from the centre of its cell's three top levels, split again by the standard three-band formula, with its parents' calculated splitting under this strain and the cell's own strength of spin–orbit coupling.", "check_against_measurements": {"summary": "Against 19 measured junctions on (001), the barrier for holes missed by 0.10 eV on average, which passed narrowly. Most were measured by only one laboratory each, 17 have pure silicon as one side, and only three differ in tin, by up to 10%. The four barriers for electrons all join silicon to alloys with at most 35% germanium, so those in germanium-rich or tin alloys are unchecked, as are junctions of germanium with its tin alloys, the (110) face and the gaps.", "properties": {"barrier for holes": {"bar": "met", "least_change_taken_as_resolved": "0.2 eV"}, "barrier for electrons": {"bar": "missed, with only four measured junctions against the six needed, though those were 0.05 eV off on average", "least_change_taken_as_resolved": "0.2 eV"}}}, "limits": "The atoms are at rest and the interfaces abrupt. Each layer is taken as coherent and uniform, whether or not it could be grown so. This method's gaps are mostly too small, by up to about 0.3 eV in cubic III–V compounds, 0.5 in cubic II–VI ones and 0.9 in ZnO, so it can close a narrow gap that is really open. Against the centre of the top levels in cells of 256 atoms, in r²SCAN without spin–orbit coupling, an alloy's valence edge was mostly within 0.04 eV, but up to 0.12 too low in alloys of very unlike anions, whose highest, partly localised level lay up to 0.18 above it. The small cell also mixes the valleys, so the conduction edge can lie 0.3 eV above the cell's lowest level, and is then uncertain by about 0.1.", "definition": "A barrier is the step in energy that a carrier meets in passing from the first layer into the second, as the mean of the superlattice's two interfaces. For electrons it is the second layer's conduction edge less the first's, and for holes the first layer's valence edge less the second's.", "barriers_eV": {"HSE06": {"electrons": -0.084, "holes": 0.358}, "HSE06 with spin–orbit coupling": {"electrons": -0.084, "holes": 0.376}}, "alignment_as_calculated": "of type II, with electrons in the second layer and holes in the first, whose edges lie 0.75 eV apart, though its smaller barrier is near enough to zero for the method's error to change the type", "first_layer": {"material": "Si0.65625Ge0.34375", "cell": "one special quasirandom structure of 32 atoms", "unstrained_a_by_Vegards_law_A": 5.507, "mean_strain_in_plane_percent": -1.36, "strain_along_growth_axis_percent": 0.49, "mean_tensile_stress_in_plane_GPa": -2.7, "mean_bond_lengths_A": {"Ge–Ge": 2.417, "Si–Ge": 2.377, "Si–Si": 2.343}, "band_gap_eV": {"HSE06": 0.865, "HSE06 with spin–orbit coupling": 0.831}, "HSE06_valleys_above_conduction_edge_eV": {"Δ": [0.13, 0.13, 0.0], "X": [0.23, 0.24, 0.04], "L": [0.96, 0.94, 0.7, 0.72], "Γ": [2.05]}, "splitting_of_top_two_valence_bands_from_its_parents_under_this_strain_eV": 0.074, "small_cells_own_highest_level_above_the_valence_edge_eV": -0.006, "structure_before_relaxing": {"cell_A": [[7.682, 0.0, 0.0], [0.0, 10.864, 0.0], [0.0, 0.0, 7.852]], "symbols": ["Si", "Si", "Si", "Ge", "Si", "Ge", "Ge", "Si", "Si", "Si", "Si", "Si", "Si", "Si", "Si", "Ge", "Ge", "Ge", "Ge", "Si", "Ge", "Si", "Ge", "Si", "Ge", "Si", "Si", "Si", "Si", "Si", "Ge", "Si"], "positions_A": [[0.0, 0.0, 0.982], [0.0, 1.358, 2.945], [1.92, 2.716, 2.945], [1.92, 4.074, 0.982], [0.0, 0.0, 4.908], [0.0, 1.358, 6.871], [1.92, 2.716, 6.871], [1.92, 4.074, 4.908], [0.0, 5.432, 0.982], [0.0, 6.79, 2.945], [1.92, 8.148, 2.945], [1.92, 9.506, 0.982], [0.0, 5.432, 4.908], [0.0, 6.79, 6.871], [1.92, 8.148, 6.871], [1.92, 9.506, 4.908], [3.841, 0.0, 0.982], [3.841, 1.358, 2.945], [5.762, 2.716, 2.945], [5.762, 4.074, 0.982], [3.841, 0.0, 4.908], [3.841, 1.358, 6.871], [5.762, 2.716, 6.871], [5.762, 4.074, 4.908], [3.841, 5.432, 0.982], [3.841, 6.79, 2.945], [5.762, 8.148, 2.945], [5.762, 9.506, 0.982], [3.841, 5.432, 4.908], [3.841, 6.79, 6.871], [5.762, 8.148, 6.871], [5.762, 9.506, 4.908]]}, "structure_after_relaxing": {"cell_A": [[7.682, 0.0, 0.0], [0.0, 10.864, 0.0], [0.0, 0.0, 7.826]], "symbols": ["Si", "Si", "Si", "Ge", "Si", "Ge", "Ge", "Si", "Si", "Si", "Si", "Si", "Si", "Si", "Si", "Ge", "Ge", "Ge", "Ge", "Si", "Ge", "Si", "Ge", "Si", "Ge", "Si", "Si", "Si", "Si", "Si", "Ge", "Si"], "positions_A": [[0.008, -0.025, 1.011], [0.021, 1.331, 2.939], [1.885, 2.726, 2.964], [1.89, 4.074, 1.007], [-0.02, -0.009, 4.86], [-0.008, 1.299, 6.845], [1.933, 2.726, 6.817], [1.915, 4.096, 4.863], [-0.021, 5.468, 0.981], [-0.007, 6.783, 2.935], [1.914, 8.124, 2.914], [1.897, 9.458, 0.98], [0.006, 5.454, 4.888], [0.019, 6.757, 6.848], [1.905, 8.123, 6.87], [1.89, 9.46, 4.891], [3.835, -0.023, 0.96], [3.821, 1.38, 2.935], [5.802, 2.757, 2.936], [5.789, 4.102, 0.978], [3.863, -0.007, 4.91], [3.849, 1.354, 6.848], [5.749, 2.756, 6.847], [5.766, 4.123, 4.891], [3.862, 5.471, 0.988], [3.847, 6.814, 2.959], [5.768, 8.151, 2.941], [5.786, 9.486, 1.006], [3.834, 5.454, 4.88], [3.821, 6.789, 6.824], [5.776, 8.153, 6.842], [5.79, 9.49, 4.863]]}}, "second_layer": {"material": "Si", "cell": "four atoms", "unstrained_a_by_Vegards_law_A": 5.432, "mean_strain_in_plane_percent": 0.0, "strain_along_growth_axis_percent": -0.0, "mean_tensile_stress_in_plane_GPa": 0.0, "mean_bond_lengths_A": {"Si–Si": 2.352}, "band_gap_eV": {"HSE06": 1.138, "HSE06 with spin–orbit coupling": 1.123}, "HSE06_valleys_above_conduction_edge_eV": {"Δ": [-0.0, -0.0, 0.0], "X": [0.15, 0.15, 0.15], "L": [1.1, 1.1, 1.1, 1.1], "Γ": [2.18]}, "r2SCAN_splitting_of_top_two_valence_bands_eV": 0.0, "structure_before_relaxing": {"cell_A": [[3.841, 0.0, 0.0], [0.0, 5.432, 0.0], [0.0, 0.0, 3.841]], "symbols": ["Si", "Si", "Si", "Si"], "positions_A": [[0.0, 0.0, 0.96], [0.0, 1.358, 2.881], [1.92, 2.716, 2.881], [1.92, 4.074, 0.96]]}, "structure_after_relaxing": {"cell_A": [[3.841, 0.0, 0.0], [0.0, 5.432, 0.0], [0.0, 0.0, 3.841]], "symbols": ["Si", "Si", "Si", "Si"], "positions_A": [[0.0, 0.0, 0.96], [0.0, 1.358, 2.881], [1.92, 2.716, 2.881], [1.92, 4.074, 0.96]]}}, "superlattice_before_relaxing": {"cell_A": [[7.682, 0.0, 0.0], [0.0, 10.864, 0.0], [0.0, 0.0, 31.016]], "symbols": ["Si", "Si", "Si", "Ge", "Si", "Ge", "Ge", "Si", "Si", "Si", "Si", "Si", "Si", "Si", "Si", "Ge", "Ge", "Ge", "Ge", "Si", "Ge", "Si", "Ge", "Si", "Ge", "Si", "Si", "Si", "Si", "Si", "Ge", "Si", "Si", "Si", "Si", "Ge", "Si", "Ge", "Ge", "Si", "Si", "Si", "Si", "Si", "Si", "Si", "Si", "Ge", "Ge", "Ge", "Ge", "Si", "Ge", "Si", "Ge", "Si", "Ge", "Si", "Si", "Si", "Si", "Si", "Ge", "Si", "Si", "Si", "Si", "Si", "Si", "Si", "Si", "Si", "Si", "Si", "Si", "Si", "Si", "Si", "Si", "Si", "Si", "Si", "Si", "Si", "Si", "Si", "Si", "Si", "Si", "Si", "Si", "Si", "Si", "Si", "Si", "Si", "Si", "Si", "Si", "Si", "Si", "Si", "Si", "Si", "Si", "Si", "Si", "Si", "Si", "Si", "Si", "Si", "Si", "Si", "Si", "Si", "Si", "Si", "Si", "Si", "Si", "Si", "Si", "Si", "Si", "Si", "Si", "Si"], "positions_A": [[0.008, 10.839, 1.011], [0.021, 1.331, 2.939], [1.885, 2.726, 2.964], [1.89, 4.074, 1.007], [7.662, 10.855, 4.86], [7.674, 1.299, 6.845], [1.933, 2.726, 6.817], [1.915, 4.096, 4.863], [7.661, 5.468, 0.981], [7.675, 6.783, 2.935], [1.914, 8.124, 2.914], [1.897, 9.458, 0.98], [0.006, 5.454, 4.888], [0.019, 6.757, 6.848], [1.905, 8.123, 6.87], [1.89, 9.46, 4.891], [3.835, 10.841, 0.96], [3.821, 1.38, 2.935], [5.802, 2.757, 2.936], [5.789, 4.102, 0.978], [3.863, 10.857, 4.91], [3.849, 1.354, 6.848], [5.749, 2.756, 6.847], [5.766, 4.123, 4.891], [3.862, 5.471, 0.988], [3.847, 6.814, 2.959], [5.768, 8.151, 2.941], [5.786, 9.486, 1.006], [3.834, 5.454, 4.88], [3.821, 6.789, 6.824], [5.776, 8.153, 6.842], [5.79, 9.49, 4.863], [0.008, 10.839, 8.837], [0.021, 1.331, 10.766], [1.885, 2.726, 10.79], [1.89, 4.074, 8.834], [7.662, 10.855, 12.686], [7.674, 1.299, 14.671], [1.933, 2.726, 14.643], [1.915, 4.096, 12.689], [7.661, 5.468, 8.807], [7.675, 6.783, 10.761], [1.914, 8.124, 10.74], [1.897, 9.458, 8.806], [0.006, 5.454, 12.714], [0.019, 6.757, 14.674], [1.905, 8.123, 14.696], [1.89, 9.46, 12.718], [3.835, 10.841, 8.786], [3.821, 1.38, 10.761], [5.802, 2.757, 10.762], [5.789, 4.102, 8.804], [3.863, 10.857, 12.737], [3.849, 1.354, 14.675], [5.749, 2.756, 14.674], [5.766, 4.123, 12.717], [3.862, 5.471, 8.814], [3.847, 6.814, 10.785], [5.768, 8.151, 10.767], [5.786, 9.486, 8.833], [3.834, 5.454, 12.706], [3.821, 6.789, 14.65], [5.776, 8.153, 14.668], [5.79, 9.49, 12.689], [0.0, 0.0, 16.613], [0.0, 1.358, 18.533], [1.92, 2.716, 18.533], [1.92, 4.074, 16.613], [0.0, 0.0, 20.454], [0.0, 1.358, 22.374], [1.92, 2.716, 22.374], [1.92, 4.074, 20.454], [0.0, 0.0, 24.295], [0.0, 1.358, 26.215], [1.92, 2.716, 26.215], [1.92, 4.074, 24.295], [0.0, 0.0, 28.136], [0.0, 1.358, 30.056], [1.92, 2.716, 30.056], [1.92, 4.074, 28.136], [0.0, 5.432, 16.613], [0.0, 6.79, 18.533], [1.92, 8.148, 18.533], [1.92, 9.506, 16.613], [0.0, 5.432, 20.454], [0.0, 6.79, 22.374], [1.92, 8.148, 22.374], [1.92, 9.506, 20.454], [0.0, 5.432, 24.295], [0.0, 6.79, 26.215], [1.92, 8.148, 26.215], [1.92, 9.506, 24.295], [0.0, 5.432, 28.136], [0.0, 6.79, 30.056], [1.92, 8.148, 30.056], [1.92, 9.506, 28.136], [3.841, 0.0, 16.613], [3.841, 1.358, 18.533], [5.762, 2.716, 18.533], [5.762, 4.074, 16.613], [3.841, 0.0, 20.454], [3.841, 1.358, 22.374], [5.762, 2.716, 22.374], [5.762, 4.074, 20.454], [3.841, 0.0, 24.295], [3.841, 1.358, 26.215], [5.762, 2.716, 26.215], [5.762, 4.074, 24.295], [3.841, 0.0, 28.136], [3.841, 1.358, 30.056], [5.762, 2.716, 30.056], [5.762, 4.074, 28.136], [3.841, 5.432, 16.613], [3.841, 6.79, 18.533], [5.762, 8.148, 18.533], [5.762, 9.506, 16.613], [3.841, 5.432, 20.454], [3.841, 6.79, 22.374], [5.762, 8.148, 22.374], [5.762, 9.506, 20.454], [3.841, 5.432, 24.295], [3.841, 6.79, 26.215], [5.762, 8.148, 26.215], [5.762, 9.506, 24.295], [3.841, 5.432, 28.136], [3.841, 6.79, 30.056], [5.762, 8.148, 30.056], [5.762, 9.506, 28.136]]}, "superlattice_after_relaxing": {"cell_A": [[7.682, 0.0, 0.0], [0.0, 10.864, 0.0], [0.0, 0.0, 31.016]], "symbols": ["Si", "Si", "Si", "Ge", "Si", "Ge", "Ge", "Si", "Si", "Si", "Si", "Si", "Si", "Si", "Si", "Ge", "Ge", "Ge", "Ge", "Si", "Ge", "Si", "Ge", "Si", "Ge", "Si", "Si", "Si", "Si", "Si", "Ge", "Si", "Si", "Si", "Si", "Ge", "Si", "Ge", "Ge", "Si", "Si", "Si", "Si", "Si", "Si", "Si", "Si", "Ge", "Ge", "Ge", "Ge", "Si", "Ge", "Si", "Ge", "Si", "Ge", "Si", "Si", "Si", "Si", "Si", "Ge", "Si", "Si", "Si", "Si", "Si", "Si", "Si", "Si", "Si", "Si", "Si", "Si", "Si", "Si", "Si", "Si", "Si", "Si", "Si", "Si", "Si", "Si", "Si", "Si", "Si", "Si", "Si", "Si", "Si", "Si", "Si", "Si", "Si", "Si", "Si", "Si", "Si", "Si", "Si", "Si", "Si", "Si", "Si", "Si", "Si", "Si", "Si", "Si", "Si", "Si", "Si", "Si", "Si", "Si", "Si", "Si", "Si", "Si", "Si", "Si", "Si", "Si", "Si", "Si", "Si"], "positions_A": [[0.005, 10.863, 0.99], [0.019, 1.331, 2.936], [1.883, 2.73, 2.954], [1.886, 4.057, 0.977], [7.662, 10.849, 4.853], [7.673, 1.296, 6.839], [1.933, 2.725, 6.813], [1.915, 4.098, 4.858], [7.659, 5.468, 0.973], [7.674, 6.774, 2.932], [1.911, 8.119, 2.904], [1.891, 9.471, 0.98], [0.006, 5.454, 4.888], [0.02, 6.756, 6.847], [1.906, 8.121, 6.867], [1.89, 9.453, 4.885], [3.837, 10.841, 0.951], [3.822, 1.381, 2.928], [5.802, 2.761, 2.928], [5.792, 4.079, 0.946], [3.863, 10.852, 4.904], [3.848, 1.349, 6.846], [5.748, 2.754, 6.842], [5.765, 4.126, 4.886], [3.864, 5.457, 0.983], [3.848, 6.806, 2.952], [5.77, 8.147, 2.929], [5.791, 9.48, 0.988], [3.833, 5.457, 4.88], [3.82, 6.787, 6.824], [5.776, 8.149, 6.837], [5.79, 9.482, 4.855], [0.007, 10.835, 8.831], [0.021, 1.323, 10.762], [1.884, 2.722, 10.793], [1.889, 4.07, 8.833], [7.664, 10.853, 12.688], [7.677, 1.32, 14.662], [1.942, 2.749, 14.666], [1.916, 4.095, 12.691], [7.66, 5.467, 8.805], [7.674, 6.781, 10.758], [1.913, 8.121, 10.736], [1.896, 9.455, 8.802], [0.008, 5.456, 12.713], [0.023, 6.752, 14.678], [1.916, 8.117, 14.699], [1.891, 9.451, 12.717], [3.834, 10.839, 8.789], [3.821, 1.375, 10.771], [5.802, 2.753, 10.763], [5.789, 4.099, 8.802], [3.861, 10.851, 12.752], [3.845, 1.343, 14.703], [5.739, 2.759, 14.675], [5.764, 4.124, 12.716], [3.862, 5.468, 8.815], [3.848, 6.814, 10.784], [5.769, 8.151, 10.763], [5.786, 9.483, 8.828], [3.832, 5.453, 12.702], [3.819, 6.758, 14.665], [5.768, 8.138, 14.667], [5.789, 9.482, 12.691], [0.003, -0.025, 16.633], [0.002, 1.358, 18.535], [1.922, 2.715, 18.542], [1.924, 4.091, 16.641], [-0.0, 0.005, 20.459], [0.0, 1.361, 22.381], [1.92, 2.719, 22.378], [1.92, 4.075, 20.459], [0.0, 0.002, 24.301], [0.0, 1.365, 26.219], [1.922, 2.721, 26.214], [1.92, 4.079, 24.295], [-0.002, 0.0, 28.134], [-0.002, 1.339, 30.065], [1.912, 2.695, 30.035], [1.919, 4.076, 28.136], [0.002, 5.434, 16.621], [0.001, 6.8, 18.535], [1.923, 8.152, 18.543], [1.925, 9.492, 16.612], [-0.0, 5.434, 20.453], [-0.0, 6.792, 22.374], [1.92, 8.15, 22.377], [1.92, 9.512, 20.459], [0.0, 5.436, 24.296], [0.001, 6.792, 26.219], [1.922, 8.149, 26.22], [1.921, 9.507, 24.298], [-0.001, 5.431, 28.137], [-0.003, 6.795, 30.052], [1.911, 8.153, 30.053], [1.92, 9.514, 28.136], [3.838, -0.001, 16.622], [3.839, 1.358, 18.54], [5.761, 2.713, 18.54], [5.759, 4.098, 16.645], [3.841, 0.003, 20.459], [3.841, 1.362, 22.376], [5.762, 2.719, 22.38], [5.763, 4.073, 20.459], [3.841, 0.001, 24.292], [3.841, 1.362, 26.207], [5.761, 2.72, 26.215], [5.762, 4.079, 24.297], [3.843, 0.004, 28.122], [3.845, 1.369, 30.029], [5.771, 2.714, 30.055], [5.763, 4.075, 28.137], [3.839, 5.445, 16.618], [3.84, 6.798, 18.54], [5.759, 8.151, 18.544], [5.757, 9.51, 16.631], [3.842, 5.431, 20.454], [3.841, 6.792, 22.374], [5.762, 8.151, 22.378], [5.762, 9.511, 20.461], [3.841, 5.435, 24.294], [3.841, 6.789, 26.217], [5.761, 8.147, 26.22], [5.762, 9.507, 24.3], [3.842, 5.435, 28.142], [3.843, 6.821, 30.041], [5.771, 8.16, 30.057], [5.763, 9.512, 28.134]]}, "run_times": ["r²SCAN+rVV10 relaxation of a strained layer in VASP, 2 runs (4 to 32 atoms): 40 to 837 s each on 16 vCPUs (Intel Xeon).", "r²SCAN and HSE06 levels of a strained layer in VASP, 2 runs (4 to 32 atoms): 31 to 1,333 s each on 16 vCPUs (AMD EPYC, Intel Xeon).", "r²SCAN levels of a strained layer, without and with spin–orbit coupling, in VASP, 2 runs (4 to 32 atoms): 21 to 401 s each on 16 vCPUs (Intel Xeon).", "r²SCAN relaxation of the superlattice in VASP (128 atoms): 662 s on 60 vCPUs (AMD EPYC)."]}